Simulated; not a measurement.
{"formula": "Sc3GaO6", "space_group": "R-3", "property": "point defect", "of": {"defect": "Sc on Ga's site", "site": ["Ga", "3b", 0, 0, 0.5]}, "method": {"name": "HSE06 supercell at one k-point, with the atoms held where r²SCAN left them after a search in PBEsol, and corrected for its size", "program": "VASP 6.6.1, with our DFT code for the band gap and the permittivities, and pydefect 0.10.1 for the correction", "known_error": "This sort of defect wasn't checked systematically, but donors' levels deeper than 0.1 eV were 0.3 eV from measured ones on average, and anion vacancies' 0.5 eV."}, "notes": ["An electron that might trap itself beside it wasn't sought.", "The remaining notes are on the crystal's structure and ground state.", "The gap in r²SCAN is typically 20 to 30% too narrow, by our tests."], "caution": "Some of these results are doubtful; see the notes after them.", "structure": {"cell": {"a": 8.773, "c": 10.228}, "sites": [["Sc", "18f", 0.0421, 0.2673, 0.2057], ["Ga", "3a", 0, 0, 0], ["Ga", "3b", 0, 0, 0.5], ["O", "18f", 0.0253, 0.2077, 0.4006], ["O", "18f", 0.0272, 0.1867, 0.8791]], "relaxed_in": "r²SCAN", "starting_structure": "a calculated one from the Alexandria database"}, "values": {"stable_charges": null, "transition_levels": null}, "ground_state": {"method": "r²SCAN", "program": "our DFT code", "energy_above_hull_meV_per_atom": 11, "magnetic_order": "none"}, "notes_on_the_results": {"notes": ["Charges from +2 to −2 were calculated, in a supercell of 80 atoms whose images lie 10.2 Å apart. There, at one mean-value k-point, away from Γ, VASP relaxed 15 defect structures with PBEsol, and then, with r²SCAN, the best at each charge that the defect held. A relaxation stops, often at its first step in the second functional, once it is predicted to gain under 4 meV more in the first or 8 meV in the second, and that gain is counted. One that runs out of steps may have up to 50 meV left. The size correction (after Kumagai and Oba) uses a static permittivity of 12.9 to 14.4 by axis. Of two sites it is on the one that is lowest at a charge of 0, by 0.46 eV in PBEsol. Its other charges were started only there, and on another site its levels may differ.", "VASP then ran HSE06 on three of the defect's structures and on the perfect cell, with the atoms held. Those are the states that were stable in r²SCAN or might become so, and the hybrid hasn't tested any other charge. The valence-band top is the perfect cell's highest level, moved by r²SCAN's step from its k-point to the true top, and the gap of 6.3 eV is HSE06's by our DFT code.", "Its levels in HSE06 aren't settled, since the study in r²SCAN, with self-interaction taken out, traps a hole on it, and the hybrid binds it less than that study does, and by under 0.6 eV if at all, on a structure from that study.", "Counting from the valence-band top, the study from r²SCAN's energies, in the same gap, has (+1/0) at 0.46 eV; (0/−2) unsettled at 5.79 eV. That study's energy at a charge of +1 isn't plain r²SCAN's, whose self-interaction tends to spread a carrier. The trapped hole's energy is taken from its orbital, as calculated in the same structure without that carrier. Not all of that study's levels are settled.", "These further numbers aren't settled. By HSE06's own states, at +1, 0 and −2, (+1/0) lies 0.21 eV above the valence-band top, and (0/−2) lies 0.29 eV below the conduction-band bottom.", "The remaining notes are on the crystal's structure and ground state.", "Learned potentials relaxed some other structures of this formula and put them higher, and DFT didn't calculate them, so one may still be lower."]}, "run_times": {"this_property": ["Our DFT code, r²SCAN single point (20 atoms, 54 k-points): 9 s on 4 vCPUs (Intel Xeon Platinum 8259CL).", "Our DFT code, HSE06 single point with band energies (20 atoms, 3×3×3 k-mesh, bands at 4 k-points): 95 s on 16 vCPUs (Intel Xeon).", "Our DFT code, r²SCAN single point with band energies (20 atoms, 81 k-points, bands at 4 k-points): 8 s on 4 vCPUs (Intel Xeon 6975P-C).", "Our DFT code, r²SCAN DFPT Γ-point phonons, permittivity and Born charges with their ground state (20 atoms, 54 k-points, further k-points of its own for the field's response): 75 s on 4 vCPUs (AMD EPYC 9R45).", "pydefect, finite-size charge corrections, 20 runs: 2 to 3 s each on 4 vCPUs, summing to 44 s.", "Its runs, timed or not, include those on the perfect crystal, and the semilocal search for the defect's structures."]}}